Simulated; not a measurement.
{"formula": "Ni2CuZn8", "space_group": "C2/m", "property": "electric field gradients and quadrupole couplings", "method": {"name": "r²SCAN", "program": "our DFT code", "known_error": "In our tests on 74 crystals, 83 quadrupole couplings of various elements lay typically 10% from the measured ones, and within 25% four times in five, though small ones can be far off."}, "notes": ["The gradients are for atoms at rest. Vzz is the tensor's principal value of largest size. A coupling is the size of eQVzz/h, for the isotope's tabulated quadrupole moment Q (Stone, IAEA, INDC(NDS)-0833, 2021). A site's number counts its element's sites in the structure's order.", "The gradient at Ni is less sure than the known error says. In our repeats of gradients over 0.3 × 10²¹ V/m² that passed our other checks, our DFT code's and VASP's sizes differed by over a quarter at 17 of 48 sites of Ni and 12 of 44 of Ir, against 4% of all others.", "At Ni, Zn1, Zn2, Zn3 and Zn4, a coarser mesh of k-points may change the gradient by up to a quarter, or by 0.04 × 10²¹ V/m² where it is small."], "caution": "Some of these results are doubtful; see the notes after them.", "values": {"sites": {"Ni": {"Vzz_1e21_V_per_m2": 1.14, "asymmetry": 0.71, "isotope": "61Ni", "quadrupole_coupling_size_MHz": 4.48, "highest_NQR_line_MHz": 2.42}, "Cu": {"Vzz_1e21_V_per_m2": -1.34, "asymmetry": 0.59, "Vzz_axis": "at 32° to its shortest bond (to Zn)", "isotope": "63Cu", "quadrupole_coupling_size_MHz": 7.14, "highest_NQR_line_MHz": 3.78}, "Zn1": {"Vzz_1e21_V_per_m2": 1.38, "asymmetry": 0.94, "isotope": "67Zn", "quadrupole_coupling_size_MHz": 4.07, "highest_NQR_line_MHz": 1.09}, "Zn2": {"Vzz_1e21_V_per_m2": -2.46, "asymmetry": 0.81, "isotope": "67Zn", "quadrupole_coupling_size_MHz": 7.27, "highest_NQR_line_MHz": 1.98}, "Zn3": {"Vzz_1e21_V_per_m2": 1.95, "asymmetry": 0.47, "isotope": "67Zn", "quadrupole_coupling_size_MHz": 5.74, "highest_NQR_line_MHz": 1.66}, "Zn4": {"Vzz_1e21_V_per_m2": -2.3, "asymmetry": 0.8, "isotope": "67Zn", "quadrupole_coupling_size_MHz": 6.77, "highest_NQR_line_MHz": 1.85}}}, "structure": {"cell": {"a": 13.033, "b": 3.8, "c": 6.038, "beta": 110.06}, "sites": [["Ni", "4i", 0.2764, 0, 0.3546], ["Cu", "2a", 0, 0, 0], ["Zn", "4i", 0.1032, 0, 0.4565], ["Zn", "4i", 0.1805, 0, 0.9111], ["Zn", "4i", 0.3553, 0, 0.7996], ["Zn", "4i", 0.4561, 0, 0.2707]], "relaxed_in": "r²SCAN", "starting_structure": "a calculated one from the Alexandria database"}, "ground_state": {"method": "r²SCAN", "program": "our DFT code", "energy_above_hull_meV_per_atom": 57, "magnetic_order": "none"}, "notes_on_the_results": {"notes": ["By Löwdin's projections, Cu's d orbitals hold 9.82 electrons, and dxy + dx²−y² − (dxz + dyz)/2 − dz² is +0.01, with z along the axis of Vzz. These counts move charge from anions to cations, so they compare only between sites with like neighbours, and to about 0.03 electron. A positive imbalance makes Vzz more positive, but uneven p orbitals, which aren't counted, often outweigh it.", "Where the asymmetry is near 1, Vzz's sign and axis say little."]}, "run_times": {"this_property": ["Our DFT code, r²SCAN single point with electric field gradients, 2 runs (11 atoms): 20 s (648 k-points) and 39 s (1,536 k-points) on 16 vCPUs (AMD EPYC).", "Our DFT code, r²SCAN single point (11 atoms, 648 k-points): 27 s on 16 vCPUs (AMD EPYC).", "Together these used 23 vCPU-minutes."]}}